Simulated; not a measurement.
{"formula": "LaAg2", "space_group": "Imma", "property": "phonon spectrum", "method": {"name": "harmonic phonons by finite displacements in r²SCAN", "program": "The DFT code for the forces and phonopy 4.13 for the interpolation, with our own scripts for the force constants and sums", "known_error": "In our tests on crystals that r²SCAN makes metals without moments, the entropy at 298 K was typically 2% from the measured one and at worst 13% too low (13 crystals), the highest optical frequency at Γ, without any longitudinal shift, typically 4% and at worst 14% (14), and the zone's boundary wasn't tested."}, "notes": ["The force constants are from frozen waves at 12 distinct wavevectors, on a superlattice that is at least 14 Å across.", "The electrons are smeared by 0.15 eV, which weakens any anomaly that comes from the Fermi surface.", "The sums over the modes are given whether or not the crystal survives to each temperature, and leave out anharmonicity, thermal expansion and the electrons' part.", "The k-points can move a metal's low modes far: in our tests a denser mesh raised one by half in one metal, and made a large imaginary one real in another.", "An instability that the Fermi surface causes between the calculated wavevectors could be missed, as could a weak one to a uniform strain.", "The Debye temperature is that of a Debye spectrum with the same mean frequency, and can lie far from the usual one, which rests on the sound waves.", "The dispersion's lines are in the reciprocal axes of the conventional cell, and run from Γ up to the wave that doubles the primitive cell. A point with * is interpolated, which is least sure for the lowest branches, and can make a real mode imaginary.", "Wavevectors q are in the reciprocal axes of the conventional cell."], "caution": "The crystal's structure or ground state is in some doubt; see the notes after the results.", "structure": {"cell": {"a": 4.805, "b": 7.388, "c": 8.253}, "sites": [["La", "4e", 0, 0.25, 0.0338], ["Ag", "8h", 0, 0.0414, 0.6653]], "relaxed_in": "r²SCAN", "starting_structure": "a calculated one from the Materials Project"}, "values": {"has_imaginary_modes": false, "highest_frequency_cm-1": 155, "optical_frequencies_at_gamma_cm-1": [44, 65, 68, 72, 77, 90, 91, 103, 104, 104, 109, 136, 142, 147, 151], "frequencies_at_zone_boundary_cm-1": {"q = (0, 1/2, 1/2)": [39, 40, 42, 45, 66, 72, 78, 80, 80, 83, 87, 91, 101, 107, 138, 139, 148, 151], "q = (1/2, 0, 1/2)": [42, 48, 55, 59, 62, 71, 77, 78, 83, 84, 96, 100, 101, 105, 136, 141, 147, 150], "q = (0, 0, 1)": [45, 48, 62, 64, 65, 66, 69, 72, 74, 75, 79, 92, 96, 104, 129, 140, 145, 153], "q = (1/2, 1/2, 0)": [47, 47, 57, 57, 60, 60, 81, 81, 83, 83, 94, 94, 106, 106, 132, 132, 152, 152]}, "dispersion_cm-1": {"(ζ, 0, 0)": {"ζ = 0": [0, 0, 0, 44, 65, 68, 72, 77, 90, 91, 103, 104, 104, 109, 136, 142, 147, 151], "ζ = 1/4*": [21, 24, 49, 58, 61, 62, 68, 80, 93, 93, 98, 99, 100, 114, 121, 144, 146, 155], "ζ = 1/2": [46, 47, 54, 54, 63, 67, 75, 80, 84, 87, 92, 99, 106, 110, 130, 135, 152, 152], "ζ = 3/4*": [49, 53, 58, 61, 63, 70, 71, 73, 75, 78, 78, 95, 106, 118, 126, 142, 144, 154], "ζ = 1": [45, 48, 62, 64, 65, 66, 69, 72, 74, 75, 79, 92, 96, 104, 129, 140, 145, 153]}, "(0, ζ, 0)": {"ζ = 0": [0, 0, 0, 44, 65, 68, 72, 77, 90, 91, 103, 104, 104, 109, 136, 142, 147, 151], "ζ = 1/4*": [13, 14, 33, 46, 64, 64, 73, 75, 86, 91, 100, 103, 103, 109, 135, 142, 147, 151], "ζ = 1/2": [27, 29, 50, 57, 59, 63, 72, 74, 78, 92, 92, 97, 100, 108, 132, 142, 146, 152], "ζ = 3/4*": [41, 46, 49, 58, 63, 70, 73, 74, 77, 80, 84, 90, 99, 105, 130, 141, 145, 153], "ζ = 1": [45, 48, 62, 64, 65, 66, 69, 72, 74, 75, 79, 92, 96, 104, 129, 140, 145, 153]}, "(0, 0, ζ)": {"ζ = 0": [0, 0, 0, 44, 65, 68, 72, 77, 90, 91, 103, 104, 104, 109, 136, 142, 147, 151], "ζ = 1/4*": [14, 15, 35, 47, 64, 68, 72, 73, 81, 92, 101, 102, 104, 111, 136, 141, 148, 150], "ζ = 1/2": [27, 30, 51, 64, 64, 65, 67, 70, 74, 89, 94, 99, 100, 109, 138, 139, 148, 150], "ζ = 3/4*": [38, 44, 58, 60, 61, 64, 71, 73, 82, 84, 87, 89, 98, 102, 134, 140, 146, 153], "ζ = 1": [45, 48, 62, 64, 65, 66, 69, 72, 74, 75, 79, 92, 96, 104, 129, 140, 145, 153]}}, "density_of_states": {"bin_width_cm-1": 10, "percent_of_modes": [0, 1, 1, 3, 9, 8, 11, 12, 12, 11, 9, 2, 2, 7, 8, 6]}, "mean_frequency_cm-1": 89, "mean_frequency_by_element_cm-1": {"La": 78, "Ag": 95}, "debye_temperature_of_the_mean_frequency_K": 171, "widest_gap_cm-1": 0, "zero_point_energy_meV_per_atom": 16.6, "vibrational_free_energy_meV_per_atom": {"50 K": 15, "100 K": 6, "200 K": -26, "298 K": -71, "600 K": -252, "1000 K": -553}, "vibrational_entropy_J_per_K_mol_atoms": {"50 K": 9.8, "100 K": 22.7, "200 K": 38.7, "298 K": 48.4, "600 K": 65.6, "1000 K": 78.3}, "isochoric_heat_capacity_J_per_K_mol_atoms": {"50 K": 15.0, "100 K": 21.5, "200 K": 24.0, "298 K": 24.5, "600 K": 24.8, "1000 K": 24.9}, "isochoric_specific_heat_at_298_K_J_per_g_K": 0.207, "mean_on_site_force_constant_N_per_m": {"La": 55, "Ag": 66}, "rms_displacement_along_one_axis_at_298_K_Å": {"La": 0.12, "Ag": 0.124}, "rms_displacement_along_one_axis_at_0_K_Å": {"La": 0.042, "Ag": 0.045}, "rms_displacement_by_axis_at_298_K_Å": {"La": {"a": 0.125, "b": 0.112, "c": 0.121}, "Ag": {"a": 0.111, "b": 0.144, "c": 0.114}}}, "ground_state": {"method": "r²SCAN", "program": "dft", "energy_above_hull_meV_per_atom": 0, "magnetic_order": "none"}, "notes_on_the_results": {"notes": ["The zone's boundary is listed only where a wave doubles the cell. The softest mode there has 74% of its kinetic energy on Ag and 26% on La. Ag moves furthest.", "The spectrum has no gap wider than 6 cm⁻¹.", "The remaining notes are on the crystal's structure and ground state.", "Learned potentials relaxed some other structures of this formula and put them higher, and DFT didn't calculate them, so one may still be lower."]}, "run_times": {"this_property": ["r²SCAN single point, 58 runs: from 27 s (6 atoms, 768 k-points) to 5.2 min (24 atoms, 192 k-points) on 16 vCPUs (AMD EPYC), summing to 1.8 h.", "phonopy, phonon spectrum and thermal properties from given force constants (6 atoms): 2 s on 4 vCPUs (AMD EPYC).", "phonopy, phonon density of states from given force constants (6 atoms): 2 s on 4 vCPUs (AMD EPYC).", "phonopy, phonon dispersion from given force constants (6 atoms): 2 s on 4 vCPUs (AMD EPYC).", "Together these used 29 vCPU-hours."]}}